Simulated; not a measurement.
{"material": "amorphous SiO₂/largely crystalline HfO₂ with an oxide layer of Po, at 3.6×10¹⁴ cations/cm²", "family": "thinner and thicker dipole layers between amorphous silica and largely crystalline hafnia", "design": {"dopant": "Po", "codopant": null, "share": 50, "cations": 4}, "added_cations_1e14_per_cm2": {"Po": 3.63}, "method": "Learned potentials made this structure. NEP89 quenched the two films, and PET-MAD relaxed them, and then, with every mass set to 25 u, melted the middle of the stack at 5000 K, held it at 3200 K for 4.5 ps, cooled it to 1400 K in 9 ps and then to 100 K, and relaxed it. r²SCAN at 500 eV (PAW, Γ point, dipole correction) then relaxed it for up to 12 steps, towards 0.12 eV/Å. Atoms tagged 0 stayed where the potentials put them, and those tagged 2 moved as one body. The undoped stacks' and crystalline oxides' values were calculated beforehand in the DFT code, with the same PAW files. A threshold shift is the vacuum step of a blank, which is the same stack with a layer of HfO₂, less this stack's. The blank's layer has as many cations as this one. What HSE06 adds to the blank is taken from a blank with eight. No cell was tested for whether bonds still join the silica to the hafnia.", "check_against_measurements": "At this dose the method failed its check. With La, Al and Y, mean shifts from the blank were 0.165 V off, where predicting no shift gives 0.166, though the three came out in the measured order. From the stack with no layer, which wasn't the check's zero, they were 0.05 V off. The measured values were interpolated or scaled from other doses, and the other elements and quantities are unchecked at this one. No measured shift was compared for Po.", "limits": "There is no silicon channel, gate metal or fixed charge, and the layer was put at the interface by hand. The potentials have no explicit long-range electrostatics. PET-MAD's energies favour large dipoles more than r²SCAN's do, so it probably exaggerates differences between layers. The slab's free faces can set its gap. The melt's height is fixed by an assumed volume for each oxide, which the added thickness mostly repeats.", "note": "This is one small glass. Its step scatters from glass to glass by 0.6 to 1.2 V, depending on the layer, so only the mean of many is a prediction. A state's shares are as the DFT code divides it among the atoms, and another division would give other shares.", "zero_of_the_shifts": "The blank only adds HfO₂ to HfO₂, which should shift nothing, yet its vacuum step lies 0.21 ± 0.05 V from that of the stack with no layer, for an unknown cause. So the zero of these shifts is unsure by about that much, and those from the blank were mostly more negative than the measured ones.", "threshold_shift_of_all_cells_V": {"mean": -0.795, "standard_error": 0.072, "cells": 125, "mean_from_the_stack_with_no_layer": -0.567}, "r2SCAN": {"vacuum_step_hafnia_less_silica_eV": -0.681, "slab_gap_eV": 1.485, "highest_filled_state_shares": {"Si": 0.0, "O": 0.94, "Hf": 0.04, "Po": 0.01}, "lowest_empty_state_shares": {"Si": 0.02, "O": 0.43, "Hf": 0.01, "Po": 0.55}, "threshold_shift_V": -1.144, "largest_force_left_eV_per_angstrom": 0.076, "dopants": {"Po": {"effective_coordination_number": 3.71, "oxygen_bond_angstrom": 2.063, "share_of_its_oxygens_on_Si": 0.47, "share_of_its_oxygens_on_Hf": 0.53}}, "Si_O_Si_bridges": 40, "oxygens_on_one_Si": 17, "O_O_bonds": 0}, "structure_from_the_learned_potentials": {"cell_angstrom": [10.5, 10.5, 28.0], "elements": "Si O Si O O O O O O Si O O Si O O O Si O O O Si O O O Si O O O O O Si O Si Si Si Si Si Si O O O O O Si Si O O O Si O O Si O Si Si O O Si O Si O O O O Si O O O O O Si O O Hf O O O O O O O O Hf Hf O Hf O O Hf O O O O O O O O O Hf Hf Hf Hf Hf Hf Hf O Hf O O O O O Hf Hf Hf Hf O O O Hf O O O Hf O O O Hf O O O O O Hf Hf O O O O Hf O Hf O O O Po Po O O O O O Po O O Po", "tags": "001010011000010001111111000001010000111000110110110101100110010001101110211221221112112121212112221212111221111211212211222211222212122112121221111111111111", "positions_angstrom": [[4.132, 8.754, 5.881], [2.688, 8.373, 5.179], [7.965, 8.704, 14.016], [7.721, 10.191, 6.242], [5.65, 8.792, 10.947], [3.812, 10.216, 6.489], [1.936, 1.716, 5.999], [4.894, 4.347, 10.576], [0.709, 7.918, 12.538], [5.612, 3.394, 6.593], [0.353, 2.418, 8.089], [10.269, 0.332, 6.595], [8.254, 7.881, 8.416], [9.612, 2.577, 10.274], [8.756, 3.938, 7.851], [3.432, 5.638, 8.299], [9.342, 2.672, 8.682], [2.558, 2.25, 10.693], [3.267, 8.0, 11.896], [1.845, 4.816, 15.26], [4.049, 8.762, 10.666], [7.134, 3.079, 10.478], [2.408, 0.998, 12.882], [1.644, 6.641, 10.271], [0.407, 1.832, 6.551], [3.043, 1.366, 8.268], [9.001, 9.326, 8.399], [4.945, 4.82, 6.169], [0.233, 7.231, 5.5], [7.704, 8.358, 12.458], [9.237, 6.753, 5.939], [3.722, 7.899, 9.371], [8.638, 3.799, 6.224], [2.546, 6.866, 8.924], [3.883, 5.871, 6.744], [1.753, 7.31, 6.026], [1.911, 7.074, 11.855], [1.226, 4.733, 13.799], [2.758, 4.975, 19.112], [9.83, 2.774, 5.723], [2.514, 5.866, 5.849], [5.71, 3.415, 8.197], [10.104, 4.908, 13.86], [2.662, 2.489, 12.308], [7.04, 8.724, 6.023], [1.477, 3.379, 12.916], [0.489, 10.076, 13.976], [8.46, 1.379, 8.204], [5.662, 3.168, 9.789], [5.028, 1.689, 9.98], [4.424, 7.41, 6.769], [6.87, 7.71, 11.227], [5.634, 8.903, 5.219], [7.11, 5.292, 17.384], [1.894, 0.457, 14.291], [9.16, 6.843, 7.562], [8.917, 5.226, 5.511], [3.473, 1.238, 9.823], [7.869, 7.555, 9.938], [3.354, 1.25, 6.7], [6.888, 8.104, 7.544], [2.07, 5.791, 12.808], [7.098, 3.296, 5.927], [4.581, 2.198, 6.188], [8.854, 0.055, 7.354], [4.131, 2.973, 12.774], [5.236, 1.444, 18.506], [1.863, 7.658, 7.646], [6.342, 6.282, 11.625], [3.445, 10.241, 10.433], [0.434, 8.388, 14.072], [8.114, 7.74, 5.276], [9.116, 1.511, 22.767], [9.547, 0.508, 15.4], [0.352, 3.289, 17.212], [6.307, 1.508, 22.817], [9.117, 5.013, 22.764], [0.112, 8.55, 18.761], [1.377, 3.259, 21.005], [3.872, 8.509, 22.768], [8.036, 8.617, 19.11], [2.972, 6.738, 17.209], [1.63, 8.297, 17.295], [10.411, 10.258, 22.394], [8.004, 4.82, 18.774], [4.253, 3.4, 18.77], [3.867, 1.516, 22.763], [8.902, 2.381, 12.968], [7.744, 1.51, 21.294], [5.868, 6.418, 17.298], [3.908, 6.758, 20.808], [0.136, 10.394, 16.981], [9.123, 8.511, 22.767], [7.752, 4.716, 16.001], [8.799, 2.28, 15.598], [3.864, 5.013, 22.768], [6.306, 5.009, 22.818], [3.902, 3.266, 20.808], [8.479, 3.91, 14.378], [5.161, 6.76, 22.394], [6.868, 8.358, 17.354], [2.496, 5.011, 21.292], [9.605, 3.273, 18.783], [9.599, 6.746, 18.698], [4.294, 6.679, 18.742], [6.627, 3.26, 21.004], [10.414, 6.76, 22.389], [5.234, 5.039, 19.348], [2.624, 10.224, 17.32], [8.099, 1.617, 19.019], [0.085, 4.991, 19.1], [9.153, 3.258, 20.81], [1.65, 4.945, 17.282], [1.599, 1.571, 17.5], [7.744, 5.01, 21.293], [4.064, 10.147, 18.674], [9.156, 10.258, 20.81], [1.057, 5.01, 22.815], [5.376, 8.498, 18.789], [9.398, 10.25, 18.65], [1.057, 1.509, 22.821], [6.313, 8.511, 22.819], [6.63, 10.259, 21.002], [5.156, 3.26, 22.392], [5.415, 1.605, 15.366], [1.225, 1.469, 15.34], [6.632, 6.761, 21.007], [5.164, 10.258, 22.392], [1.38, 10.26, 21.005], [3.907, 10.256, 20.811], [0.428, 6.6, 17.198], [9.157, 6.761, 20.807], [2.94, 3.184, 17.251], [2.499, 8.511, 21.294], [2.493, 1.51, 21.294], [0.14, 1.468, 18.981], [5.992, 3.762, 17.461], [1.383, 6.762, 21.0], [8.172, 10.123, 16.913], [10.407, 3.258, 22.394], [2.849, 1.474, 19.209], [7.748, 8.51, 21.295], [1.063, 8.508, 22.817], [2.823, 8.464, 19.162], [6.782, 4.123, 13.318], [5.088, 4.878, 12.576], [6.694, 1.847, 17.117], [5.29, 9.736, 16.722], [8.126, 10.327, 14.082], [6.812, 8.31, 15.088], [3.135, 10.055, 14.806], [9.395, 8.086, 14.482], [5.173, 10.197, 14.758], [1.426, 8.073, 15.254], [8.183, 6.775, 17.293], [8.214, 1.581, 11.365]]}, "structure_after_r2SCAN": {"cell_angstrom": [10.5, 10.5, 28.0], "elements": "Si O Si O O O O O O Si O O Si O O O Si O O O Si O O O Si O O O O O Si O Si Si Si Si Si Si O O O O O Si Si O O O Si O O Si O Si Si O O Si O Si O O O O Si O O O O O Si O O Hf O O O O O O O O Hf Hf O Hf O O Hf O O O O O O O O O Hf Hf Hf Hf Hf Hf Hf O Hf O O O O O Hf Hf Hf Hf O O O Hf O O O Hf O O O Hf O O O O O Hf Hf O O O O Hf O Hf O O O Po Po O O O O O Po O O Po", "tags": "001010011000010001111111000001010000111000110110110101100110010001101110211221221112112121212112221212111221111211212211222211222212122112121221111111111111", "positions_angstrom": [[4.132, 8.754, 5.881], [2.688, 8.373, 5.179], [7.798, 8.828, 13.858], [7.721, 10.191, 6.242], [5.597, 8.867, 10.863], [3.812, 10.216, 6.489], [1.936, 1.716, 5.999], [4.948, 4.351, 10.583], [0.543, 8.052, 12.353], [5.612, 3.394, 6.593], [0.353, 2.418, 8.089], [10.269, 0.332, 6.595], [8.254, 7.881, 8.416], [9.649, 2.541, 10.286], [8.756, 3.938, 7.851], [3.432, 5.638, 8.299], [9.342, 2.672, 8.682], [2.551, 2.438, 10.502], [3.172, 8.143, 11.856], [1.656, 4.851, 15.07], [3.993, 8.842, 10.624], [7.21, 3.048, 10.373], [1.952, 1.204, 12.562], [1.618, 6.68, 10.242], [0.407, 1.832, 6.551], [3.043, 1.366, 8.268], [9.001, 9.326, 8.399], [4.945, 4.82, 6.169], [0.233, 7.231, 5.5], [7.683, 8.443, 12.296], [9.237, 6.753, 5.939], [3.696, 7.934, 9.352], [8.638, 3.799, 6.224], [2.546, 6.866, 8.924], [3.883, 5.871, 6.744], [1.753, 7.31, 6.026], [1.82, 7.223, 11.796], [1.058, 4.898, 13.61], [2.541, 5.09, 18.844], [9.83, 2.774, 5.723], [2.514, 5.866, 5.849], [5.71, 3.415, 8.197], [9.939, 5.107, 13.669], [2.437, 2.671, 12.107], [7.04, 8.724, 6.023], [1.268, 3.653, 12.577], [0.237, 10.219, 13.741], [8.46, 1.379, 8.204], [5.697, 3.167, 9.784], [5.035, 1.707, 10.016], [4.424, 7.41, 6.769], [6.773, 7.743, 11.166], [5.634, 8.903, 5.219], [6.82, 5.397, 17.052], [1.6, 0.666, 14.014], [9.16, 6.843, 7.562], [8.917, 5.226, 5.511], [3.47, 1.312, 9.81], [7.783, 7.485, 9.898], [3.354, 1.25, 6.7], [6.888, 8.104, 7.544], [2.004, 5.997, 12.795], [7.098, 3.296, 5.927], [4.581, 2.198, 6.188], [8.854, 0.055, 7.354], [3.875, 3.039, 12.736], [4.982, 1.552, 18.27], [1.863, 7.658, 7.646], [6.138, 6.416, 11.735], [3.387, 10.324, 10.428], [0.246, 8.55, 13.88], [8.114, 7.74, 5.276], [8.855, 1.619, 22.485], [9.295, 0.753, 15.12], [0.126, 3.418, 16.961], [6.046, 1.617, 22.536], [8.856, 5.122, 22.483], [-0.143, 8.685, 18.453], [1.116, 3.368, 20.724], [3.611, 8.618, 22.486], [7.792, 8.74, 18.82], [2.739, 6.845, 16.95], [1.411, 8.398, 17.049], [10.15, 10.366, 22.112], [7.777, 4.879, 18.377], [4.048, 3.516, 18.502], [3.606, 1.624, 22.481], [9.072, 2.321, 13.062], [7.483, 1.619, 21.013], [5.594, 6.542, 17.006], [3.647, 6.867, 20.527], [-0.153, 10.581, 16.672], [8.862, 8.62, 22.486], [7.403, 4.993, 15.567], [8.48, 2.488, 15.612], [3.603, 5.122, 22.487], [6.045, 5.117, 22.537], [3.641, 3.375, 20.527], [8.377, 4.02, 14.228], [4.9, 6.868, 22.112], [6.607, 8.481, 17.089], [2.234, 5.119, 21.011], [9.356, 3.394, 18.507], [9.346, 6.872, 18.408], [4.062, 6.793, 18.48], [6.366, 3.369, 20.723], [10.153, 6.868, 22.108], [5.025, 5.152, 19.064], [2.359, 10.341, 17.035], [7.829, 1.734, 18.72], [-0.163, 5.117, 18.834], [8.892, 3.367, 20.529], [1.416, 5.061, 17.065], [1.348, 1.695, 17.245], [7.483, 5.119, 21.012], [3.798, 10.278, 18.402], [8.895, 10.367, 20.528], [0.796, 5.119, 22.534], [5.124, 8.624, 18.515], [9.143, 10.374, 18.368], [0.796, 1.617, 22.54], [6.052, 8.62, 22.538], [6.369, 10.367, 20.72], [4.895, 3.369, 22.11], [5.37, 1.694, 14.965], [0.911, 1.682, 15.052], [6.371, 6.87, 20.726], [4.903, 10.367, 22.111], [1.119, 10.369, 20.724], [3.646, 10.365, 20.529], [0.185, 6.716, 16.915], [8.896, 6.87, 20.526], [2.72, 3.284, 17.005], [2.238, 8.62, 21.012], [2.232, 1.619, 21.013], [-0.122, 1.58, 18.709], [5.78, 3.864, 17.102], [1.122, 6.87, 20.718], [7.876, 10.296, 16.648], [10.146, 3.367, 22.112], [2.573, 1.57, 18.93], [7.487, 8.619, 21.014], [0.802, 8.617, 22.535], [2.574, 8.576, 18.876], [6.789, 3.843, 12.986], [5.078, 4.784, 12.576], [6.472, 1.903, 16.886], [5.022, 9.889, 16.439], [7.89, 10.466, 13.836], [6.601, 8.433, 14.858], [2.912, 10.384, 14.5], [9.23, 8.255, 14.369], [4.936, 10.331, 14.488], [1.298, 8.243, 15.003], [7.914, 6.901, 17.027], [8.255, 1.646, 11.422]]}, "run_times": ["melt and quench of 2 cells with the learned potential PET-MAD, 64 runs (156 atoms): 1,996 to 5,693 s each on 4 vCPUs (AMD EPYC, Intel Xeon).", "r²SCAN relaxation, 128 runs (156 atoms): 351 to 2,498 s each on 16 vCPUs (AMD EPYC, Intel Xeon).", "HSE06 single point, 4 runs (156 atoms): 860 to 1,402 s each on 16 vCPUs (AMD EPYC, Intel Xeon)."]}